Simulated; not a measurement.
{"formula": "NbRh2Cu", "space_group": "P4/mmm", "property": "orbital make-up of the electronic states", "method": {"name": "r²SCAN, with Löwdin's projections of the states", "program": "our DFT code", "known_error": "In our tests on 61 crystals, our DFT code and VASP agreed within 0.05 eV on a centre and 1 point on a share nine times in ten, but another choice of orbitals often changes a share by 10 to 60% of itself, and typically moves a centre by 0.1 eV, or by 0.3 for an early metal's d and 0.7 for a metal's p."}, "notes": ["Our DFT code projects the states on free atoms' orbitals, made orthogonal by Löwdin's method, and our own script averages over energy, so counts and shares are approximate.", "A shell's centre is the mean energy of the middle 80% of its filled states, over all its element's atoms, and its marks are the means around their 10% and 90% points. Its count includes its share of the bonds, so a formally empty shell has one too.", "Energies are from the Fermi level, and states are counted down to −12 eV, or −17 for Nb 4d. A shell may have gaps between its marks, so its centre is a mean and needn't be a level. Weight in a distant band can pull a mark far out, and the centre too.", "Densities of states are of both spins, and are converged to about 5%, except beside narrow peaks and in dips. Those at the Fermi level are averaged over about 0.1 eV, so beside a steep edge they take in its tail.", "The rest of the states lies in shells that aren't named, such as most elements' outer s, or in no orbital, as between the atoms. Most metals' empty p shells aren't projected on, so their neighbours' counts and shares take in part of that weight."], "structure": {"cell": {"a": 3.975, "c": 3.552}, "sites": [["Nb", "1a", 0, 0, 0], ["Rh", "2e", 0, 0.5, 0.5], ["Cu", "1c", 0.5, 0.5, 0]], "relaxed_in": "r²SCAN", "starting_structure": "a calculated one from the Alexandria database"}, "values": {"filled_shells": {"Nb 4d": {"electrons_per_atom": 4.1, "centre_eV": -3.8, "lower_mark_eV": -5.8, "upper_mark_eV": -1.3}, "Rh 4d": {"electrons_per_atom": 8.3, "centre_eV": -3.31, "lower_mark_eV": -5.4, "upper_mark_eV": -1.2}, "Cu 3d": {"electrons_per_atom": 9.7, "centre_eV": -3.32, "lower_mark_eV": -4.8, "upper_mark_eV": -1.9}}, "states_at_the_fermi_level_per_eV_per_atom": 0.22, "mean_states_per_eV_per_atom_in_ranges_from_the_fermi_level": {"−1.5 to 0 eV": 0.67, "−0.3 to 0 eV": 0.17, "0 to 0.3 eV": 0.31, "0 to 1.5 eV": 1.09}, "shares_at_the_fermi_level_percent": {"Nb 4d": 48, "Rh 4d": 31, "Cu 3d": 7, "the rest": 14}, "states_at_the_fermi_level_per_eV_per_atom_of_its_element": {"Nb 4d": 0.42, "Rh 4d": 0.13, "Cu 3d": 0.062}}, "ground_state": {"method": "r²SCAN", "program": "our DFT code", "energy_above_hull_meV_per_atom": 0, "magnetic_order": "none"}, "notes_on_the_results": {"notes": ["Within 1.5 eV of the Fermi level the density of states, per eV and atom and averaged over about 0.1 eV, is highest (1.69) at +1.10 eV. Within 1.5 eV of the Fermi level it is lowest (0.16) at −0.25 eV."]}, "run_times": {"this_property": ["Our DFT code, r²SCAN single point with density of states (4 atoms, 810 k-points, 5,491-point k-mesh for the density of states): 24 s on 4 vCPUs (AMD EPYC)."]}}